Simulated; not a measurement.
{"material": "amorphous Zr₅₈Ba₃₃Si₉ oxide", "family": "amorphous high-κ oxides", "design": {"base": "Zr", "second": "Si", "second_percent": 9, "third": "Ba", "third_percent": 33, "fourth": null, "fourth_percent": 0, "nitrogen": 0}, "nominal_atomic_percent": {"Ba": 12.36, "O": 62.55, "Si": 3.37, "Zr": 21.72}, "method": "One cell of this glass, which learned potentials quenched from the melt and DFT then relaxed. One cell's values scatter about the glass's. Springs kept the hot anions from pairing. So fast a quench leaves more disorder than a real glass has, and the composition may really crystallise or unmix. VASP then calculated the cells in r²SCAN+rVV10 at one k-point, without spin. A cell counts as relaxed if no force is over 0.15 eV/Å. A learned potential proposes how the ions follow a strain or a field, and directions in which it slides are pinned. That can leave one cell's modulus a fifth too high. The moduli are Voigt's averages, an upper bound. Neighbours are counted within 1.32 times the cation's usual distance to its three nearest anions, and their means are over the cations. The mean bond length averages each kind of bond's median. The formation energy is from the elements' crystals and molecules, whose runs had their own cutoff and k-meshes, with no correction. The electrons' responses are plain r²SCAN's. The spectrum is of independent electrons on a finer mesh, with the empty bands raised by HSE06's shift. Tauc's line is fitted where α is 30,000 to 200,000 per cm, and no gap is given where it ends well below the cells' lowest transitions. The index is at 633 nm, from ε∞ in a finite field, with that spectrum's dispersion.", "check_against_measurements": {"summary": "Against measurements on dense films and bulk glasses of oxides and oxynitrides, this method's mean error, and its root-mean-square error in a change, were: density 1% low and 5% (45 cases); Young's modulus 18% low and 21% (29 cases); index 1% high and 3% (34 cases); dielectric constant κ 3% low and 37% (76 cases); Tauc gap 13% low and 23% (31 cases, and 1 with no value). Over amorphous materials of all sorts, they were 1% high and 2% for 50 bond lengths, and 1% high and 13% for 53 coordination numbers. No formation energy or thermal conductivity was compared.", "properties": {"density": {"bar": "met", "least_change_taken_as_resolved": "12%"}, "Young's modulus": {"bar": "missed, with an error in a change of 21% (23% among films), against a bar of 11% and 64% for predicting no change", "least_change_taken_as_resolved": "26%"}, "refractive index": {"bar": "missed, with an error in a change of 4.1% among films, against a bar of 3.5% and 19% for predicting no change", "least_change_taken_as_resolved": "7%"}, "dielectric constant κ": {"bar": "missed, with an error in a change of 37% (45% among films), against a bar of 15% and 90% for predicting no change", "least_change_taken_as_resolved": "57%"}, "Tauc gap": {"bar": "missed, with an error in a change of 23%, against a bar of 9% and 39% for predicting no change", "least_change_taken_as_resolved": "26%"}, "mean bond length": {"bar": "missed, with an error in a change of 2.7% among films, against a bar of 2% and 22% for predicting no change", "least_change_taken_as_resolved": "4%"}, "mean coordination number": {"bar": "missed, with an error in a change of 13% (15% among films), against a bar of 10% and 69% for predicting no change", "least_change_taken_as_resolved": "17%"}}}, "known_limit": "In the comparison with measurements, five of nine films with much La or Zr had a calculated κ of 1.6 to 1.8 times the measured one, though two of LaLuO₃ had a third too little. So a rise in κ that comes from adding either may not be real.", "atoms_in_the_cell": {"Ba": 13, "O": 63, "Si": 3, "Zr": 22}, "density_g_per_cm3": 5.216, "youngs_modulus_gpa": 82.799, "mean_coordination": 6.342, "mean_bond_length_angstrom": 2.356, "formation_energy_ev_per_atom": -3.487, "static_dielectric_constant": 17.577, "refractive_index": 1.983, "tauc_gap_ev": 5.119, "bulk_modulus_gpa": 73.891, "shear_modulus_gpa": 31.525, "electronic_dielectric_constant": 3.815, "hse06_gap_between_levels_at_gamma_ev": 4.813, "failures": [], "structure_from_the_learned_potential": {"cubic_cell_side_angstrom": 11.619, "positions_angstrom": {"Ba": [[2.163, 3.469, 11.257], [2.923, 7.044, 2.949], [0.908, 0.241, 0.733], [5.723, 4.897, 5.172], [8.53, 9.961, 7.202], [5.142, 5.391, 0.888], [8.222, 11.52, 10.771], [11.183, 1.874, 8.02], [7.465, 8.577, 3.367], [5.019, 10.108, 7.927], [8.613, 5.245, 7.817], [7.869, 1.492, 2.067], [2.392, 10.529, 4.094]], "O": [[4.001, 0.906, 4.821], [0.888, 5.751, 10.55], [0.104, 2.814, 1.442], [10.265, 6.223, 5.254], [2.31, 1.872, 2.74], [3.291, 3.795, 5.956], [6.254, 2.151, 10.231], [10.978, 10.246, 8.503], [9.637, 8.984, 5.046], [4.367, 4.884, 9.911], [8.648, 9.275, 9.685], [8.328, 4.094, 5.269], [10.179, 4.272, 11.214], [2.483, 2.787, 8.31], [5.437, 10.734, 2.885], [6.091, 2.094, 3.647], [1.661, 6.443, 5.169], [4.401, 1.073, 7.818], [5.556, 8.805, 10.545], [9.959, 2.464, 4.035], [8.195, 0.118, 4.187], [5.219, 8.007, 1.941], [3.695, 7.101, 11.106], [0.127, 0.285, 3.448], [0.507, 8.406, 3.3], [8.827, 6.187, 2.78], [2.228, 5.605, 7.629], [9.918, 0.488, 6.096], [11.255, 6.286, 1.385], [1.775, 0.312, 7.235], [0.642, 7.815, 7.054], [2.139, 5.388, 1.203], [5.744, 3.63, 7.534], [9.873, 9.898, 2.528], [4.373, 7.145, 5.037], [9.295, 3.822, 1.857], [2.844, 9.314, 6.354], [1.128, 2.422, 5.543], [7.461, 6.179, 0.103], [6.292, 10.043, 5.664], [4.273, 4.361, 3.13], [11.205, 9.864, 11.606], [6.922, 7.025, 9.117], [0.997, 1.323, 10.099], [7.069, 11.567, 8.576], [3.236, 9.978, 0.518], [0.967, 8.289, 9.467], [0.19, 4.35, 4.08], [6.73, 1.32, 6.118], [10.251, 6.993, 8.949], [1.297, 7.899, 0.543], [3.543, 8.061, 8.632], [11.445, 4.659, 7.424], [2.522, 10.405, 9.261], [7.338, 9.453, 0.759], [0.277, 10.033, 5.616], [9.748, 1.658, 0.228], [3.758, 1.281, 10.793], [8.521, 2.488, 7.637], [9.606, 7.758, 0.097], [5.912, 0.214, 0.346], [4.966, 2.624, 0.978], [4.737, 6.115, 7.464]], "Si": [[5.253, 1.554, 11.359], [1.021, 6.273, 0.482], [10.283, 3.087, 0.706]], "Zr": [[3.168, 7.274, 6.535], [3.941, 4.273, 8.068], [4.267, 2.464, 2.939], [5.265, 9.736, 1.013], [8.586, 1.937, 5.591], [6.045, 0.03, 4.596], [0.481, 6.318, 8.614], [2.673, 8.698, 10.652], [7.509, 8.084, 10.86], [2.651, 0.796, 9.177], [2.995, 1.768, 6.335], [11.4, 7.877, 5.154], [0.428, 2.341, 3.541], [6.551, 1.811, 8.134], [4.93, 6.868, 9.431], [9.732, 4.735, 3.976], [1.175, 9.818, 7.573], [9.27, 5.756, 0.828], [10.27, 10.866, 4.406], [10.623, 8.835, 9.929], [1.238, 4.582, 5.914], [10.966, 8.575, 1.544]]}}, "structure_relaxed_by_dft": {"cubic_cell_side_angstrom": 11.585, "positions_angstrom": {"Ba": [[2.145, 3.497, 11.159], [2.911, 7.028, 2.928], [0.972, 0.232, 0.745], [5.757, 4.924, 5.144], [8.504, 9.999, 7.181], [5.134, 5.378, 0.888], [8.264, 11.458, 10.796], [11.14, 1.825, 7.978], [7.404, 8.525, 3.39], [5.028, 10.058, 7.9], [8.574, 5.187, 7.841], [7.771, 1.52, 2.038], [2.384, 10.504, 4.047]], "O": [[4.019, 0.877, 4.827], [0.844, 5.741, 10.519], [0.135, 2.832, 1.437], [10.202, 6.235, 5.206], [2.335, 1.845, 2.772], [3.319, 3.764, 5.909], [6.252, 2.2, 10.237], [10.961, 10.255, 8.481], [9.598, 8.971, 5.042], [4.367, 4.836, 9.872], [8.625, 9.254, 9.628], [8.307, 4.078, 5.284], [10.121, 4.237, 11.176], [2.476, 2.781, 8.257], [5.418, 10.765, 2.842], [6.127, 2.165, 3.768], [1.665, 6.43, 5.147], [4.398, 1.082, 7.829], [5.498, 8.768, 10.496], [9.935, 2.465, 4.024], [8.154, 0.133, 4.148], [5.194, 7.997, 1.946], [3.674, 7.049, 11.07], [0.118, 0.279, 3.397], [0.501, 8.412, 3.275], [8.703, 6.128, 2.75], [2.23, 5.571, 7.6], [9.875, 0.505, 6.057], [11.182, 6.272, 1.396], [1.78, 0.305, 7.226], [0.638, 7.795, 7.026], [2.107, 5.371, 1.204], [5.785, 3.621, 7.49], [9.777, 9.859, 2.522], [4.394, 7.154, 5.01], [9.262, 3.796, 1.859], [2.851, 9.296, 6.315], [1.133, 2.405, 5.532], [7.413, 6.139, 0.024], [6.29, 9.957, 5.614], [4.267, 4.37, 3.126], [11.136, 9.863, 11.577], [6.893, 7.04, 9.03], [1.006, 1.328, 10.071], [7.03, 11.519, 8.641], [3.208, 9.947, 0.538], [0.969, 8.279, 9.423], [0.192, 4.343, 4.069], [6.729, 1.19, 6.179], [10.217, 6.974, 8.923], [1.264, 7.883, 0.525], [3.514, 8.021, 8.591], [11.408, 4.639, 7.39], [2.549, 10.375, 9.245], [7.306, 9.413, 0.735], [0.277, 10.015, 5.6], [9.747, 1.614, 0.282], [3.742, 1.333, 10.798], [8.498, 2.46, 7.629], [9.552, 7.728, 0.08], [5.903, 0.181, 0.295], [5.049, 2.569, 1.063], [4.733, 6.085, 7.424]], "Si": [[5.255, 1.558, 11.346], [0.982, 6.258, 0.49], [10.265, 3.063, 0.719]], "Zr": [[3.164, 7.26, 6.498], [3.966, 4.251, 8.018], [4.28, 2.465, 3.001], [5.248, 9.732, 1.001], [8.511, 1.939, 5.56], [6.034, 0.009, 4.596], [0.48, 6.3, 8.575], [2.673, 8.666, 10.618], [7.481, 8.064, 10.791], [2.666, 0.793, 9.165], [2.993, 1.754, 6.324], [11.368, 7.87, 5.133], [0.433, 2.337, 3.524], [6.55, 1.799, 8.154], [4.913, 6.841, 9.394], [9.69, 4.711, 3.958], [1.183, 9.801, 7.541], [9.211, 5.722, 0.804], [10.221, 10.851, 4.376], [10.596, 8.815, 9.895], [1.24, 4.554, 5.893], [10.889, 8.565, 1.538]]}}, "run_times": ["melt and quench on the learned potential PET-MAD-S 1.6 (with VASP's single points, to correct its pressure), 6 runs (99 to 101 atoms): 4,994 to 6,849 s each on 4 vCPUs (AMD EPYC, Intel Xeon).", "r²SCAN+rVV10 relaxation in VASP, 6 runs (99 to 101 atoms): 381 to 2,844 s each on 16 vCPUs (AMD EPYC, Intel Xeon).", "r²SCAN response to a field in VASP, 4 runs (99 to 101 atoms): 1,507 to 3,226 s each on 16 vCPUs (AMD EPYC, Intel Xeon).", "r²SCAN+rVV10 force constants in VASP, 4 runs (99 to 101 atoms): 611 to 1,458 s each on 16 vCPUs (AMD EPYC, Intel Xeon).", "r²SCAN+rVV10 elastic constants in VASP, 6 runs (99 to 101 atoms): 528 to 1,787 s each on 16 vCPUs (AMD EPYC, Intel Xeon).", "HSE06 levels in VASP, 4 runs (99 to 101 atoms): 165 to 511 s each on 16 vCPUs (AMD EPYC).", "r²SCAN optical spectrum in VASP, 4 runs (99 to 101 atoms): 870 to 1,232 s each on 16 vCPUs (Intel Xeon)."]}